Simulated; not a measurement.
{"formula": "K4AgPu3Se8", "space_group": "R-3m", "property": "Bader charges", "method": {"name": "r²SCAN+rVV10, with Bader's analysis of the density", "program": "our DFT code", "known_error": "In our tests on over 100 crystals, our DFT code's and VASP's mean charges of an element differed by 0.01 e in the median, and by about 0.3 e at most, in perchlorates, where our DFT code's match a calculation with all the electrons."}, "notes": ["Sites are numbered by element in the order of the structure's list, and are given only where an element's atoms differ by 0.05 e or more.", "A Bader charge is not an oxidation state: in a salt it's usually smaller, and in an alloy it also counts how the atoms share the space.", "Our own script averages the atoms' charges, and gives any maximum of the density on a bond between two like atoms of a non-metal or metalloid to those atoms.", "Electrons between the atoms, as in an electride, count as an atom's unless the density has a maximum there.", "The values leave out spin–orbit coupling.", "The remaining notes are on the crystal's structure and ground state.", "A partly filled 5f shell has several states in r²SCAN, and a calculation can end in one that is up to 0.1 eV per atom above the lowest, with another gap and another ranking of the magnetic orders.", "r²SCAN puts the filled 5f levels of plutonium too high and the empty ones too low, which can close a gap, and then makes its magnetic order unreliable.", "r²SCAN+rVV10 can give a metal moments that are too large, or that the real one lacks, and can choose the wrong order."], "caution": "The crystal's structure or ground state is in some doubt; see the notes after the results.", "values": {"mean_charges_e": {"K": 0.79, "Ag": 0.44, "Pu": 1.81, "Se": -1.13}, "charges_of_unlike_sites_e": {"Se1": -1.21, "Se2": -1.11}, "mean_basin_volumes_Å3": {"K": 21.3, "Ag": 20.5, "Pu": 20.7, "Se": 36.6}}, "structure": {"cell": {"a": 8.417, "c": 22.518}, "sites": [["K", "3a", 0, 0, 0], ["K", "9e", 0.5, 0, 0], ["Ag", "3b", 0, 0, 0.5], ["Pu", "9d", 0.5, 0, 0.5], ["Se", "6c", 0, 0, 0.2378], ["Se", "18h", 0.1638, 0.8362, 0.0986]], "relaxed_in": "r²SCAN+rVV10", "starting_structure": "a calculated one from the Alexandria database"}, "ground_state": {"method": "r²SCAN+rVV10", "program": "our DFT code", "energy_above_hull_meV_per_atom": 45, "magnetic_order": "ferromagnetic", "kind_of_order_is_decided_in_this_method": false}, "notes_on_the_results": {"notes": ["The remaining notes are on the crystal's structure and ground state.", "The ground state's moments on plutonium are the spins alone, without the orbital moments that spin–orbit coupling brings. The real moments on plutonium, and their order, may be quite different, or they may vanish.", "The magnetic order is undecided, since the lowest states are too close to rank with confidence."]}, "run_times": {"this_property": ["Our DFT code, r²SCAN+rVV10 single point with Bader charges (16 atoms, 8×8×8 k-mesh, spin-polarised): 4.7 min on 32 vCPUs (AMD EPYC)."]}}